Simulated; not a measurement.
{"formula": "CsMgZnCl5", "space_group": "C2/c", "property": "effective masses", "method": {"name": "r²SCAN+rVV10 without spin–orbit coupling or phonons, as the bare bands' conductivity masses, averaged over each edge's carriers at 300 K", "program": "The DFT code and BoltzTraP2 26.3.1", "known_error": "We have no test on bands as narrow as its holes', whose masses depend strongly on the functional, and whose real carriers often hop as small polarons, while in our tests the electrons' masses of 12 semiconductors were 8% off HSE06's."}, "notes": ["A carrier's mass is the harmonic mean over directions.", "The distance to the next band is the least at one k-point, among the states within 0.1 eV of the edge.", "The remaining notes are on the crystal's structure and ground state.", "The gap of a halide in r²SCAN+rVV10 is typically 25 to 35% too narrow, by our tests."], "structure": {"cell": {"a": 8.82, "b": 11.745, "c": 9.09, "beta": 111.57}, "sites": [["Cs", "4e", 0, 0.3488, 0.25], ["Mg", "4a", 0, 0, 0], ["Zn", "4e", 0, 0.6944, 0.25], ["Cl", "4e", 0, 0.0624, 0.25], ["Cl", "8f", 0.1026, 0.196, 0.6027], ["Cl", "8f", 0.1965, 0.4131, 0.933]], "relaxed_in": "r²SCAN+rVV10", "starting_structure": "a calculated one from the Alexandria database"}, "values": {"electron_mass_mₑ": 0.44, "electron_masses_by_direction_mₑ": {"at 20° from a": 0.49, "across that direction": 0.42}, "electron_density_of_states_mass_mₑ": 0.43, "effective_density_of_conduction_states_at_300_K_per_cm3": 7.1e+18, "conduction_bottom_at": "Γ", "distance_to_the_next_conduction_band_eV": 0.76, "hole_mass_mₑ": 4.6, "hole_masses_by_direction_mₑ": {"at 11° from [101]": 2.8, "along b": 5.4, "at 13° from [10−1]": 9.3}, "hole_density_of_states_mass_mₑ": 6.6, "effective_density_of_valence_states_at_300_K_per_cm3": 4.3e+20, "valence_top_at": "Γ", "distance_to_the_next_valence_band_eV": 0.0}, "ground_state": {"method": "r²SCAN+rVV10", "program": "dft", "energy_above_hull_meV_per_atom": 46, "magnetic_order": "none"}, "run_times": {"this_property": ["r²SCAN+rVV10 single point with band energies, 5 runs (16 atoms, 3×3×3 k-mesh): from 11 s (bands at 39 k-points) to 38 s (bands at 320 k-points) on 16 vCPUs (Intel Xeon), summing to 2.0 min.", "r²SCAN+rVV10 single point with band energies (16 atoms, 3×3×3 k-mesh, bands at 5 k-points): 10 s on 4 vCPUs (AMD EPYC).", "BoltzTraP2, band interpolation and Boltzmann transport (16 atoms, 10 bands, 469 irreducible k-points): 21 s on 4 vCPUs (AMD EPYC).", "Together these used 35 vCPU-minutes."]}}